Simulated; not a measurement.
{"formula": "Cr2MnGa", "space_group": "Imm2", "property": "band gap", "method": {"name": "HSE06, without phonons or spin–orbit coupling", "program": "dft", "known_error": "In our tests HSE06 closed several narrow gaps, of up to 0.3 eV, and an optical one of 0.75 eV. A zero can also be false where the real crystal has a lower symmetry."}, "notes": ["The remaining notes are on the crystal's structure and ground state.", "r²SCAN puts the magnetic metals Cr, Fe and Co too low in energy beside many of their compounds, so one that has been made can seem unstable, most of all where that element is among its competing phases.", "r²SCAN can give a metal moments that are too large, or that the real one lacks, and can choose the wrong order.", "r²SCAN's large moments on Cr made several metals' volumes over 5% too large in our tests."], "caution": "The crystal's structure or ground state is in some doubt; see the notes after the results.", "structure": {"cell": {"a": 3.153, "b": 4.228, "c": 8.432}, "sites": [["Cr", "2a", 0, 0, 0], ["Cr", "2b", 0, 0.5, 0.2558], ["Mn", "2a", 0, 0, 0.51], ["Ga", "2b", 0, 0.5, 0.7591]], "relaxed_in": "r²SCAN", "starting_structure": "a calculated one from the Open Quantum Materials Database"}, "values": {"band_gap_eV": 0.0}, "ground_state": {"method": "r²SCAN", "program": "dft", "energy_above_hull_meV_per_atom": 44, "band_gap_eV": 0.0, "magnetic_order": "antiferromagnetic", "kind_of_order_is_decided_in_this_method": false}, "notes_on_the_results": {"notes": ["The remaining notes are on the crystal's structure and ground state.", "The crystal's relaxation began in space group F-43m with 4 atoms in the primitive cell, and didn't keep that symmetry.", "The magnetic order is undecided, since the runs disagree on how the lowest states rank."]}, "run_times": {"this_property": ["HSE06 single point with band energies (8 atoms, 180 k-points, bands at 13 k-points, spin-polarised): 77 s on 16 vCPUs (AMD EPYC).", "HSE06 single point (8 atoms, 180 k-points, spin-polarised): 41 s on 16 vCPUs (AMD EPYC).", "Together these used 31 vCPU-minutes."]}}